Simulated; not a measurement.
{"formula": "La2Au3Sn", "space_group": "Pmm2", "property": "orbital make-up of the electronic states", "method": {"name": "r²SCAN, with Löwdin's projections of the states", "program": "our DFT code", "known_error": "In our tests on 61 crystals, our DFT code and VASP agreed within 0.05 eV on a centre and 1 point on a share nine times in ten, but another choice of orbitals often changes a share by 10 to 60% of itself, and typically moves a centre by 0.1 eV, or by 0.3 for an early metal's d and 0.7 for a metal's p."}, "notes": ["Our DFT code projects the states on free atoms' orbitals, made orthogonal by Löwdin's method, and our own script averages over energy, so counts and shares are approximate.", "A shell's centre is the mean energy of the middle 80% of its filled states, over all its element's atoms, and its marks are the means around their 10% and 90% points. Its count includes its share of the bonds, so a formally empty shell has one too.", "Energies are from the Fermi level, and states are counted down to −12 eV, or −17 for La 5d, Sn 5s and Sn 5p. A shell may have gaps between its marks, so its centre is a mean and needn't be a level. Weight in a distant band can pull a mark far out, and the centre too.", "Densities of states are of both spins, and are converged to about 5%, except beside narrow peaks and in dips. Those at the Fermi level are averaged over about 0.1 eV, so beside a steep edge they take in its tail.", "The rest of the states lies in shells that aren't named, such as most elements' outer s, or in no orbital, as between the atoms. Most metals' empty p shells aren't projected on, so their neighbours' counts and shares take in part of that weight.", "The d shell of La is wide enough to take in part of the neighbours' states, so its weight in the filled states and at the Fermi level can be too high.", "The f shell of La is empty in the free atom, so its count is mixed in from other states, and its weight in the filled states and at the Fermi level depends much on the projection.", "These states are calculated without spin–orbit coupling, which would split Au 5d and Sn 5p."], "structure": {"cell": {"a": 3.78, "b": 4.712, "c": 8.481}, "sites": [["La", "1a", 0, 0, 0], ["La", "1b", 0, 0.5, 0.4644], ["Au", "1c", 0.5, 0, 0.3172], ["Au", "1c", 0.5, 0, 0.6444], ["Au", "1d", 0.5, 0.5, 0.1412], ["Sn", "1d", 0.5, 0.5, 0.8087]], "relaxed_in": "r²SCAN", "starting_structure": "a calculated one from the Alexandria database"}, "values": {"filled_shells": {"La 5d": {"electrons_per_atom": 2.1, "centre_eV": -2.72, "lower_mark_eV": -6.3, "upper_mark_eV": -0.3}, "La 4f": {"electrons_per_atom": 0.2, "centre_eV": -2.03, "lower_mark_eV": -5.4, "upper_mark_eV": -0.2}, "Au 5d": {"electrons_per_atom": 9.6, "centre_eV": -4.82, "lower_mark_eV": -5.9, "upper_mark_eV": -3.6}, "Sn 5s": {"electrons_per_atom": 1.4, "centre_eV": -7.61, "lower_mark_eV": -8.9, "upper_mark_eV": -2.9}, "Sn 5p": {"electrons_per_atom": 2.9, "centre_eV": -2.54, "lower_mark_eV": -5.6, "upper_mark_eV": -0.6}}, "states_at_the_fermi_level_per_eV_per_atom": 0.55, "mean_states_per_eV_per_atom_in_ranges_from_the_fermi_level": {"−1.5 to 0 eV": 0.49, "−0.3 to 0 eV": 0.44, "0 to 0.3 eV": 0.67, "0 to 1.5 eV": 0.71}, "shares_at_the_fermi_level_percent": {"La 5d": 52, "Sn 5p": 14, "La 4f": 7, "Au 5d": 5, "Sn 5s": 1, "the rest": 22}, "states_at_the_fermi_level_per_eV_per_atom_of_its_element": {"La 5d": 0.86, "La 4f": 0.11, "Au 5d": 0.054, "Sn 5s": 0.031, "Sn 5p": 0.47}}, "ground_state": {"method": "r²SCAN", "program": "our DFT code", "energy_above_hull_meV_per_atom": 17, "magnetic_order": "none"}, "notes_on_the_results": {"notes": ["Within 1.5 eV of the Fermi level the density of states, per eV and atom and averaged over about 0.1 eV, is highest (1.12) at +1.15 eV. Within 1.5 eV of the Fermi level it is lowest (0.40) at the lower end of that range."]}, "run_times": {"this_property": ["Our DFT code, r²SCAN single point with density of states (6 atoms, 360 k-points, 1,904-point k-mesh for the density of states): 35 s on 16 vCPUs (AMD EPYC)."]}}